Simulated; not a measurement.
{"reaction": "FeCp(SiH3)(CO)2 → Fe(SiH3)(CO)2 + Cp", "what": "Loss of Cp from dicarbonyl(cyclopentadienyl)(silyl)iron as a radical, in the gas", "ligands": {"Cp": "cyclopentadienyl", "SiH3": "silyl", "CO": "carbonyl"}, "about": "Each species is calculated as one uncharged molecule in vacuum, in its lowest form found, whatever its form in a real solid, liquid or vapour. Molecules are chosen to fill series, and some have never been made.", "series": ["Loss of Cp from FeCp(CO)2Z as a radical, in the gas"], "method": {"program": "The DFT code, in Gaussian basis sets, with all electrons and scalar relativity (X2C).", "structures": "Shapes, conformers and spins were searched with the learned potential OrbMol-v2. The lowest few of each spin were then relaxed in PBE0-D3(BJ), which also gave the harmonic vibrations. That used x2c-TZVPPall on C and H, and the energies' basis on other atoms.", "energies": "Single points on those structures, each with a search for lower electronic states, in x2c-TZVPPall (quadruple zeta from K on) with added diffuse functions, and with no counterpoise correction. Open shells are unrestricted, and so is a singlet where that lowers it. Each species has the spin that is lowest in ωB97M-V, which is the main method. ωB97M(2) is a double hybrid. Its second-order term can fail badly for a partly filled d shell, above all in the first row.", "CCSD(T)": "On restricted Hartree–Fock orbitals, in x2c-TZVPPall, plus MP2's change on going to x2c-QZVPPall with added diffuse functions. Hf to Hg instead have cc-pwCVTZ-PP and cc-pwCVQZ-PP, with core potentials. The valence is correlated, with any shells just under it, and the rest is frozen. It isn't extrapolated to a complete basis.", "thermal_terms": "An ideal gas at 1 bar, of rigid rotors with PBE0-D3(BJ)'s unscaled harmonic vibrations. The entropy of modes under about 100 cm⁻¹ is damped by Grimme's formula. Only one conformer counts, so entropies and free energies of floppy molecules are rough. All the methods share these terms, and the spin–orbit shift.", "charges_and_bond_orders": "Intrinsic charges and spin populations come from the DFT code's own form of intrinsic atomic orbitals, and bond orders are Wiberg–Mayer indices in similar orbitals.", "spin_orbit_coupling": "Only degenerate radicals' first-order lowering is counted, from their PBE0 orbitals, or for a free atom from the DFT code's built-in PBE atom."}, "check_against_measurements": "This reaction counts as unchecked, as the check had too few cases like it. On 30 measured transition metals' bond enthalpies (nearly all to F, Cl or methyl, and none of them to Zr or Hf), ωB97M-V is off by a mean of 18 kJ/mol (4.8%), and passes the marks that were set beforehand.", "check_of_the_search": "Of 139 random reactions that were searched again, with 2.5 times the effort and other random starts, 0 of 263 species and 2 of 32 saddles came out over 4 kJ/mol lower. The largest fall in a barrier was 41 kJ/mol (13%). The reaction enthalpies moved by a mean of 0.1 kJ/mol (0.04%). That leaves out 1 whose repeat hadn't ended.", "doubts": ["Some of these results are doubtful; see the notes after them."], "products_less_reactants": {"enthalpy_at_298_K_kJ_per_mol": {"ωB97M-V": 413.7, "PBE0-D3(BJ)": 404.5, "r²SCAN-D4": 423.7, "ωB97M(2)": 562.0, "CCSD(T)": 477.3}, "agreement": "The 5 values agree on its sign. They span 158 kJ/mol, or 38% of ωB97M-V's.", "its_parts_kJ_per_mol": {"ωB97M-V electronic energy": 434.5, "spin–orbit shift": 0.0, "PBE0-D3(BJ) zero-point energy": -26.6, "heating to 298 K": 5.8}, "PBE0-D3(BJ)_entropy_at_298_K_J_per_mol_K": 224, "ωB97M-V_Gibbs_energy_at_1_bar_kJ_per_mol": {"298 K": 347, "500 K": 301, "700 K": 256}, "D3(BJ)_dispersion's_part_of_PBE0's_value_kJ_per_mol": 21.3}, "the_broken_bond_in_PBE0-D3(BJ)": {"ligand": "Cp", "binds": "by 5 of its 5 possible donor atoms", "distances_Å": {"Fe–C": [2.078, 2.078, 2.079, 2.087, 2.087]}, "sum_of_those_bonds'_orders": 1.25, "ligand's_intrinsic_charge_e": -0.25, "ligand's_Bader_charge_e": -0.19, "electronic_energy_to_part_the_unrelaxed_fragments_kJ_per_mol": 525, "their_relaxation_afterwards_kJ_per_mol": {"the rest": -85, "the ligand": -15}}, "ceilings_on_the_rate": {"method": "A rough ceiling, as no path was searched: the equilibrium constant, times the rate at which the two products would rejoin if every collision of hard spheres 5 Å across did so, and at most kT/h. A barrier to rejoining, a change of spin or the need to line up makes the real rate lower, perhaps by powers of ten. It's the forward rate alone, in the high-pressure limit, so a small molecule at a reactor's pressure can be far slower, and a surface far faster. The rates aren't checked against measurements, and an error of 10 kJ/mol changes one 8-fold at 300 °C. The methods share their entropies, whose error can be tenfold too, and isn't in the spread.", "200 °C": {"log10_of_the_rate_per_s": {"PBE0-D3(BJ)": -23.2, "r²SCAN-D4": -25.3, "ωB97M(2)": -40.5, "CCSD(T)": -31.2}, "spread_across_methods_in_powers_of_ten": 17.4, "in_ωB97M-V": {"set_by": "the products' parting", "ΔH_kJ_per_mol": 414, "log10_of_the_prefactor_of_exp(−ΔH/RT)_per_s": 21.6}}, "300 °C": {"log10_of_the_rate_per_s": {"PBE0-D3(BJ)": -15.4, "r²SCAN-D4": -17.2, "ωB97M(2)": -29.8, "CCSD(T)": -22.0}, "spread_across_methods_in_powers_of_ten": 14.4, "in_ωB97M-V": {"set_by": "the products' parting", "ΔH_kJ_per_mol": 414, "log10_of_the_prefactor_of_exp(−ΔH/RT)_per_s": 21.5}}, "400 °C": {"log10_of_the_rate_per_s": {"PBE0-D3(BJ)": -10.0, "r²SCAN-D4": -11.5, "ωB97M(2)": -22.2, "CCSD(T)": -15.6}, "spread_across_methods_in_powers_of_ten": 12.2, "in_ωB97M-V": {"set_by": "the products' parting", "ΔH_kJ_per_mol": 413, "log10_of_the_prefactor_of_exp(−ΔH/RT)_per_s": 21.4}}}, "species": [{"species": "FeCp(SiH3)(CO)2", "name": "dicarbonyl(cyclopentadienyl)(silyl)iron", "formula": "C7H8FeO2Si", "spin": "singlet", "spins_tried": ["singlet", "triplet", "quintet"], "starts_relaxed": {"by the learned potential": 38, "by DFT, until clearly higher": 5}, "in_PBE0-D3(BJ)": {"bonds_to_the_centre": [{"ligand": "Cp", "count": 1, "binds": "by 5 of its 5 possible donor atoms", "distances_Å": {"Fe–C": [2.078, 2.078, 2.079, 2.087, 2.087]}, "sum_of_those_bonds'_orders": 1.25, "ligand's_intrinsic_charge_e": -0.25}, {"ligand": "SiH3", "count": 1, "distances_Å": {"Fe–Si": 2.282}, "bond_order": 0.63, "relaxed_force_constant_N_per_m": 158, "ligand's_intrinsic_charge_e": -0.11}, {"ligand": "CO", "count": 2, "distances_Å": {"Fe–C": 1.738}, "bond_order": 0.96, "relaxed_force_constant_N_per_m": 360, "ligand's_intrinsic_charge_e": -0.1}], "angles_degrees": {"C–Fe–C": [94], "C–Fe–Cp": [129], "C–Fe–Si": [85], "Cp–Fe–Si": [120]}, "centre's_charge_e": {"intrinsic": 0.57, "Bader": 0.45}, "dipole_moment_D": 3.83, "highest_filled_level_eV": -7.03, "orbital_gap_eV": 6.2, "zero_point_energy_kJ_per_mol": 339.3, "entropy_at_298_K_J_per_mol_K": 436, "strongest_harmonic_infrared_bands_[cm⁻¹,km/mol]": [[908, 304], [2077, 836], [2114, 692], [2164, 245], [2185, 220]], "atoms_Å": "Fe 0.000 0.000 0.000; C 1.784 -0.867 0.619; C 1.599 0.379 1.285; C 0.402 0.306 2.025; C -0.165 -0.986 1.822; C 0.696 -1.709 0.959; H 2.600 -1.123 -0.037; H 2.250 1.236 1.214; H -0.026 1.098 2.619; H -1.090 -1.347 2.241; H 0.551 -2.724 0.625; Si -0.854 -1.462 -1.530; H -1.591 -0.826 -2.660; H 0.219 -2.297 -2.151; H -1.809 -2.422 -0.898; C 0.588 0.876 -1.381; O 0.999 1.447 -2.283; C -1.569 0.746 -0.051; O -2.604 1.231 -0.060"}}, {"species": "Fe(SiH3)(CO)2", "name": "dicarbonyl(silyl)iron", "formula": "C2H3FeO2Si", "spin": "doublet", "⟨S²⟩_in_ωB97M-V": 0.787, "spins_tried": ["doublet", "quartet"], "electronic_energies_of_other_low_spins_over_this_one_kJ_per_mol": {"quartet": {"ωB97M-V": 4.8, "PBE0-D3(BJ)": -5.4, "r²SCAN-D4": 31.6, "ωB97M(2)": 103.7}}, "starts_relaxed": {"by the learned potential": 34, "by DFT, until clearly higher": 5}, "in_PBE0-D3(BJ)": {"bonds_to_the_centre": [{"ligand": "SiH3", "count": 1, "distances_Å": {"Fe–Si": 2.188}, "bond_order": 0.7, "relaxed_force_constant_N_per_m": 182, "ligand's_intrinsic_charge_e": -0.27}, {"ligand": "CO", "count": 1, "distances_Å": {"Fe–C": 1.765}, "bond_order": 0.97, "relaxed_force_constant_N_per_m": 298, "ligand's_intrinsic_charge_e": -0.12}, {"ligand": "CO", "count": 1, "distances_Å": {"Fe–C": 1.792}, "bond_order": 0.89, "relaxed_force_constant_N_per_m": 273, "ligand's_intrinsic_charge_e": -0.13}], "angles_degrees": {"C–Fe–C": [97], "C–Fe–Si": [116, 147]}, "centre's_charge_e": {"intrinsic": 0.52, "Bader": 0.6}, "centre's_intrinsic_spin_population": 1.31, "dipole_moment_D": 1.36, "highest_filled_level_eV": -6.87, "orbital_gap_eV": 4.43, "zero_point_energy_kJ_per_mol": 107.4, "entropy_at_298_K_J_per_mol_K": 375, "strongest_harmonic_infrared_bands_[cm⁻¹,km/mol]": [[948, 104], [1183, 311], [2078, 1171], [2135, 1046], [2180, 123]], "atoms_Å": "Fe 0.000 0.000 0.000; Si 1.330 -1.671 0.478; H 1.582 -2.866 -0.382; H 1.571 -0.367 -0.537; H 2.491 -1.635 1.416; C -1.573 -0.005 0.801; O -2.583 -0.028 1.331; C -0.229 1.517 -0.926; O -0.370 2.482 -1.515"}}, {"species": "Cp", "name": "cyclopentadienyl radical", "formula": "C5H5", "smiles": "[CH]1C=CC=C1", "spin": "doublet", "⟨S²⟩_in_ωB97M-V": 0.767}], "notes_on_the_results": {"doubts": ["ωB97M-V's reaction energy is 64 kJ/mol below CCSD(T)'s 498 (both electronic), so the main value is unsure.", "The reaction energy by ωB97M(2) lies 138 kJ/mol outside the range of ωB97M-V, PBE0-D3(BJ) and r²SCAN-D4. Either side may be wrong, as where one determinant describes a species badly.", "The methods disagree on the spin of Fe(SiH3)(CO)2: the quartet is lower in PBE0-D3(BJ). Every value is for the doublet.", "CCSD(T) is unsure for FeCp(SiH3)(CO)2, whose T1 diagnostic is 0.051.", "CCSD(T) is unsure for Fe(SiH3)(CO)2, whose T1 diagnostic is 0.053."]}, "run_times": ["search over shapes, conformers and spins, with the learned potential OrbMol-v2, 3 runs (9 to 19 atoms): 20 to 104 s each on 4 vCPUs (AMD EPYC, Intel Xeon).", "PBE0-D3(BJ) relaxations and vibrations, in the DFT code (19 atoms): 1,270 s on 8 vCPUs (AMD EPYC).", "single points in four functionals, with PBE0's charges and bond orders, in the DFT code (19 atoms): 598 s on 8 vCPUs (AMD EPYC).", "PBE0-D3(BJ) relaxations and vibrations, in the DFT code, 2 runs (9 to 10 atoms): 28 to 1,666 s each on 4 vCPUs (AMD EPYC).", "single points in four functionals, with PBE0's charges and bond orders, in the DFT code, 3 runs (9 to 10 atoms): 54 to 287 s each on 4 vCPUs (AMD EPYC).", "CCSD(T) in a triple-zeta basis, and MP2 in a quadruple-zeta one, in the DFT code (19 atoms): 35 s on one H200.", "CCSD(T) in a triple-zeta basis, and MP2 in a quadruple-zeta one, in the DFT code (9 atoms): 976 s on 16 vCPUs (Intel Xeon).", "CCSD(T) in a triple-zeta basis, and MP2 in a quadruple-zeta one, in the DFT code (10 atoms): 66 s on 8 vCPUs (AMD EPYC).", "PBE0-D3(BJ) single points of the two unrelaxed fragments, in the DFT code (9 atoms): 19 s on 8 vCPUs (AMD EPYC)."]}